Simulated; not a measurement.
{"formula": "Au", "space_group": "Fm-3m", "property": "relaxed structure and ground state", "method": {"name": "r²SCAN+rVV10", "program": "dft", "spin_orbit_shift_from": {"band gap": "r²SCAN+rVV10+SOC"}, "in_general": "The crystal is relaxed with density functional theory in a plane-wave PAW code, using r²SCAN+rVV10, with spin. That is r²SCAN, a meta-GGA functional, with the nonlocal rVV10 term for dispersion forces. DFT starts from a learned potential's guess (PET-MAD or PET-OMat) where that lies near the starting structure, and from the starting structure too where the guess goes far. A few collinear magnetic orders are tried wherever a moment survives, and the relaxation keeps the starting symmetry unless such an order lowers it. All this is at 0 K, for perfectly ordered crystals, without zero-point energy, spin–orbit coupling or a Hubbard U."}, "values": {"volume_Å3_per_atom": 17.23, "density_g_per_cm3": 18.99, "formation_energy_eV_per_atom": 0.001, "cohesive_energy_eV_per_atom": 3.81, "band_gap_eV": 0.0, "formation_energy_with_spin_orbit_eV_per_atom": 0.002, "band_gap_with_spin_orbit_eV": 0.0, "magnetic_order": "none"}, "structure": {"cell": {"a": 4.1}, "sites": [["Au", "4a", 0, 0, 0]], "relaxed_in": "r²SCAN+rVV10", "starting_structure": "a measured one from the Crystallography Open Database", "before_relaxation": {"space_group": "Fm-3m", "cell": {"a": 4.072}, "sites": [["Au", "4a", 0, 0, 0]]}}, "measured": ["Measured at 293 K: a = 4.072 Å (Suh et al., Journal of Materials Science, 1988; COD 9013035). The relaxed volume is 2.1% larger."], "notes_on_the_results": {"notes": ["Relaxed Au: space group Fm-3m, 1 atom in the primitive cell, 17.23 Å³ per atom, 18.99 g/cm³", "Neighbours: Au has 12 Au at 2.90 Å [cuboctahedron].", "Formation energy: 0.001 eV per atom, from fcc Au (space group Fm-3m).", "Magnetism: no moments. No lower state came from starting with parallel spins.", "Band gap (r²SCAN+rVV10): none, so it is a metal. The density of states at the Fermi level, averaged over about 0.1 eV, is 0.27 per eV per atom.", "In r²SCAN+rVV10 it is a metal with spin–orbit coupling and without it. The coupling raises the density of states at the Fermi level by 0.01 per eV per atom, to 0.28.", "In r²SCAN+rVV10 the coupling raises the formation energy by 0.001 eV per atom, to 0.002."]}, "run_times": {"this_calculation": ["r²SCAN+rVV10 single point, 3 runs (1 atom): from 1 s (15×15×15 k-mesh, light settings) to 3 s (15×15×15 k-mesh, spin-polarised, light settings) on 4 vCPUs (Intel Xeon), summing to 7 s.", "r²SCAN+rVV10 relaxation, 2 runs (1 atom): 14 s (23×23×23 k-mesh, 4 steps) and 32 s (17×17×17 k-mesh, 6 steps) on 4 vCPUs (Intel Xeon).", "r²SCAN+rVV10 single point with band energies (1 atom, 14×14×14 k-mesh, bands at 376 k-points): 7 s on 4 vCPUs (Intel Xeon).", "r²SCAN+rVV10 single point with density of states (1 atom, 20×20×20 k-mesh): 10 s on 4 vCPUs (Intel Xeon).", "r²SCAN+rVV10+SOC single point with density of states (1 atom, 20×20×20 k-mesh): 35 s on 4 vCPUs (Intel Xeon).", "Together these used 7.0 vCPU-minutes."]}}